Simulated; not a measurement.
{"material": "amorphous SiO₂/largely crystalline HfO₂ with an oxide layer of 75% Tl and 25% La", "family": "dipole layers between amorphous silica and largely crystalline hafnia", "design": {"dopant": "Tl", "codopant": "La", "share": 25}, "added_cations_1e14_per_cm2": {"La": 1.81, "Tl": 5.44}, "method": "Learned potentials made this structure. NEP89 quenched the two films, and PET-MAD relaxed them, and then, with every mass set to 25 u, melted the middle of the stack at 5000 K, held it at 3200 K for 4.5 ps, cooled it to 1400 K in 9 ps and then to 100 K, and relaxed it. r²SCAN at 500 eV (PAW, Γ point, dipole correction) then relaxed it for up to 12 steps, towards 0.12 eV/Å. Atoms tagged 0 stayed where the potentials put them, and those tagged 2 moved as one body. The undoped stacks' and crystalline oxides' values were calculated beforehand in the DFT code, with the same PAW files. A threshold shift is the vacuum step of a blank, which is the same stack with a layer of HfO₂, less this stack's.", "check_against_measurements": "This method missed its check: for six elements, differences between mean shifts were 0.32 V off, where 0.25 was allowed and predicting no change gives 0.44. That supports a large change's direction, and not its size. The other quantities are unchecked. No measured shift was compared for Tl.", "limits": "There is no silicon channel, gate metal or fixed charge, and the layer was put at the interface by hand. The potentials have no explicit long-range electrostatics. PET-MAD's energies favour large dipoles more than r²SCAN's do, so it probably exaggerates differences between layers. The slab's free faces can set its gap. The melt's height is fixed by an assumed volume for each oxide, which the added thickness mostly repeats.", "note": "This is one small glass. Its step scatters from glass to glass by 0.6 to 1.2 V, depending on the layer, so only the mean of many is a prediction. A state's shares are as the DFT code divides it among the atoms, and another division would give other shares.", "zero_of_the_shifts": "The blank only adds HfO₂ to HfO₂, which should shift nothing, yet its vacuum step lies 0.26 ± 0.05 V from that of the stack with no layer, for an unknown cause. So the zero of these shifts is unsure by about that much, and those from the blank were mostly more negative than the measured ones.", "threshold_shift_of_all_cells_V": {"mean": -1.09, "standard_error": 0.087, "cells": 125, "mean_from_the_stack_with_no_layer": -0.82}, "r2SCAN": {"vacuum_step_hafnia_less_silica_eV": -0.579, "slab_gap_eV": 3.171, "highest_filled_state_shares": {"O": 0.73, "Si": 0.02, "Hf": 0.0, "Tl": 0.23, "La": 0.01}, "lowest_empty_state_shares": {"O": 0.31, "Si": 0.01, "Hf": 0.15, "Tl": 0.49, "La": 0.04}, "threshold_shift_V": -1.349, "largest_force_left_eV_per_angstrom": 0.079, "dopants": {"La": {"effective_coordination_number": 4.78, "oxygen_bond_angstrom": 2.422, "share_of_its_oxygens_on_Si": 0.45, "share_of_its_oxygens_on_Hf": 0.64}, "Tl": {"effective_coordination_number": 3.39, "oxygen_bond_angstrom": 2.614, "share_of_its_oxygens_on_Si": 0.72, "share_of_its_oxygens_on_Hf": 0.33}}, "Si_O_Si_bridges": 43, "oxygens_on_one_Si": 10, "O_O_bonds": 0}, "structure_from_the_learned_potentials": {"cell_angstrom": [10.5, 10.5, 29.0], "elements": "O O O O Si O O Si Si Si O O Si O O O O Si Si O O O O O Si Si O Si O O O O O Si Si Si O Si Si Si Si O O O O O O Si O O O O O O O O O O Si Si Si O O Si O O Si O O O Si O O O O O Hf O O Hf O O O O Hf O O O O O O O Hf O Hf O Hf O O Hf O O Hf Hf Hf Hf O Hf Hf O O Hf O O Hf O O O O O O Hf Hf O Hf O O O O O Hf Hf Hf O O Hf O Hf O O Hf O O O Tl O Tl Tl O La O O Tl La O Tl O Tl", "tags": "10110100000110001001000101100101011111111000110110010101111011101001000121111222212212211111221112221112111221121212212121112112121222221221122211111111111111", "positions_angstrom": [[3.52, 5.738, 12.243], [8.428, 9.501, 7.377], [1.319, 2.584, 9.508], [1.027, 5.936, 13.232], [6.46, 1.243, 5.9], [9.549, 7.486, 12.462], [7.334, 5.438, 5.617], [0.918, 10.482, 6.414], [5.293, 10.36, 8.145], [8.407, 6.592, 6.076], [3.147, 2.494, 5.983], [1.407, 9.44, 12.839], [6.428, 7.965, 11.025], [2.041, 4.934, 5.954], [6.105, 4.55, 7.867], [6.341, 0.931, 7.493], [5.334, 0.154, 9.722], [0.314, 2.493, 8.227], [7.405, 8.448, 8.072], [1.992, 9.79, 10.159], [0.814, 1.424, 7.137], [8.409, 8.034, 5.245], [5.873, 8.886, 7.684], [6.976, 6.598, 11.606], [0.693, 5.272, 6.821], [5.364, 10.306, 12.707], [5.615, 1.316, 12.021], [3.574, 0.929, 6.029], [9.287, 2.164, 8.62], [5.381, 2.788, 9.725], [3.861, 0.274, 7.504], [3.844, 9.936, 12.245], [2.281, 0.068, 5.516], [0.671, 9.472, 9.257], [3.89, 6.406, 10.795], [10.131, 6.047, 12.292], [5.47, 9.606, 17.8], [0.979, 6.624, 9.613], [9.179, 1.358, 10.044], [8.468, 6.32, 16.343], [2.302, 10.171, 11.746], [7.872, 6.982, 7.568], [10.147, 10.115, 5.466], [5.003, 0.852, 5.23], [5.607, 10.359, 14.292], [0.152, 8.002, 9.607], [0.218, 3.897, 7.486], [5.993, 1.461, 10.449], [2.065, 1.296, 11.754], [9.927, 5.966, 6.05], [1.153, 6.205, 8.049], [6.43, 9.249, 12.045], [7.592, 0.254, 5.24], [4.701, 5.246, 10.013], [3.555, 4.084, 7.994], [7.617, 1.352, 10.403], [2.5, 6.8, 10.104], [9.215, 4.858, 16.235], [1.159, 2.468, 11.138], [6.264, 4.364, 6.235], [2.283, 4.921, 12.952], [9.956, 10.46, 9.756], [0.16, 5.712, 10.686], [4.898, 4.13, 8.908], [10.036, 2.112, 11.244], [6.743, 2.852, 5.786], [3.355, 4.049, 6.368], [9.137, 4.834, 12.656], [0.94, 9.397, 7.618], [4.732, 4.597, 5.68], [8.635, 9.6, 5.768], [4.821, 7.718, 10.72], [4.43, 9.525, 21.954], [8.117, 9.362, 18.111], [5.209, 6.016, 18.117], [3.041, 0.812, 20.141], [9.51, 4.22, 18.367], [7.199, 0.779, 23.714], [1.901, 9.524, 21.748], [0.659, 2.526, 23.336], [7.199, 7.781, 23.726], [3.128, 7.627, 16.427], [7.199, 4.274, 23.72], [4.756, 4.28, 23.763], [4.256, 0.826, 18.515], [4.756, 7.774, 23.765], [4.434, 2.528, 21.949], [8.27, 7.747, 20.117], [8.266, 0.768, 19.985], [8.272, 4.381, 20.027], [3.045, 4.271, 20.14], [2.974, 9.722, 18.168], [5.904, 2.526, 23.343], [9.678, 9.525, 21.957], [4.243, 4.215, 18.519], [5.442, 2.542, 18.058], [6.879, 2.546, 19.625], [4.757, 0.778, 23.765], [7.15, 6.034, 21.765], [5.903, 9.525, 23.346], [0.554, 7.804, 19.929], [3.053, 7.64, 19.84], [9.44, 0.833, 18.186], [0.654, 6.026, 23.339], [1.568, 2.506, 19.604], [1.58, 9.594, 19.623], [0.17, 2.562, 17.963], [3.316, 7.776, 22.234], [5.898, 6.027, 23.346], [0.477, 4.228, 19.871], [2.634, 5.407, 17.916], [8.563, 7.778, 22.247], [0.165, 6.049, 18.167], [7.149, 9.527, 21.761], [6.755, 6.092, 19.63], [4.433, 6.028, 21.946], [10.011, 4.28, 23.767], [8.185, 2.626, 18.138], [1.952, 7.779, 23.712], [5.731, 0.758, 19.881], [9.679, 6.029, 21.953], [1.615, 5.965, 19.64], [6.855, 9.526, 19.646], [0.497, 0.818, 19.81], [3.319, 4.277, 22.231], [5.749, 4.291, 19.919], [8.042, 6.211, 17.992], [1.906, 2.528, 21.748], [5.726, 7.86, 19.752], [1.952, 4.273, 23.705], [4.189, 7.9, 18.146], [3.321, 0.776, 22.231], [8.567, 4.278, 22.246], [10.012, 0.777, 23.765], [9.682, 2.53, 21.953], [0.658, 9.524, 23.338], [0.168, 9.562, 18.095], [8.569, 0.777, 22.243], [1.952, 0.774, 23.702], [8.788, 0.61, 16.299], [9.6, 7.873, 18.499], [1.903, 6.032, 21.752], [10.01, 7.774, 23.77], [7.154, 2.532, 21.759], [4.691, 2.945, 14.646], [7.283, 6.893, 15.441], [6.908, 5.29, 13.5], [9.622, 9.52, 13.266], [7.321, 8.394, 9.694], [7.326, 9.48, 15.825], [2.979, 2.463, 18.133], [1.706, 3.759, 11.944], [2.716, 9.834, 15.137], [1.507, 6.136, 15.993], [2.722, 4.471, 14.433], [8.097, 4.908, 10.184], [9.594, 7.532, 16.375], [9.327, 2.714, 14.63]]}, "structure_after_r2SCAN": {"cell_angstrom": [10.5, 10.5, 29.0], "elements": "O O O O Si O O Si Si Si O O Si O O O O Si Si O O O O O Si Si O Si O O O O O Si Si Si O Si Si Si Si O O O O O O Si O O O O O O O O O O Si Si Si O O Si O O Si O O O Si O O O O O Hf O O Hf O O O O Hf O O O O O O O Hf O Hf O Hf O O Hf O O Hf Hf Hf Hf O Hf Hf O O Hf O O Hf O O O O O O Hf Hf O Hf O O O O O Hf Hf Hf O O Hf O Hf O O Hf O O O Tl O Tl Tl O La O O Tl La O Tl O Tl", "tags": "10110100000110001001000101100101011111111000110110010101111011101001000121111222212212211111221112221112111221121212212121112112121222221221122211111111111111", "positions_angstrom": [[3.528, 5.782, 12.216], [8.428, 9.501, 7.377], [1.342, 2.551, 9.48], [0.994, 5.916, 13.063], [6.46, 1.243, 5.9], [9.508, 7.446, 12.388], [7.334, 5.438, 5.617], [0.918, 10.482, 6.414], [5.293, 10.36, 8.145], [8.407, 6.592, 6.076], [3.147, 2.494, 5.983], [1.371, 9.364, 12.703], [6.42, 7.955, 10.997], [2.041, 4.934, 5.954], [6.105, 4.55, 7.867], [6.341, 0.931, 7.493], [5.343, 0.152, 9.714], [0.314, 2.493, 8.227], [7.405, 8.448, 8.072], [1.986, 9.828, 10.07], [0.814, 1.424, 7.137], [8.409, 8.034, 5.245], [5.873, 8.886, 7.684], [6.937, 6.568, 11.545], [0.693, 5.272, 6.821], [5.289, 10.301, 12.606], [5.58, 1.317, 11.976], [3.574, 0.929, 6.029], [9.287, 2.164, 8.62], [5.379, 2.789, 9.706], [3.861, 0.274, 7.504], [3.813, 9.894, 12.099], [2.281, 0.068, 5.516], [0.644, 9.476, 9.234], [3.886, 6.432, 10.762], [10.064, 6.001, 12.183], [5.336, 9.761, 17.368], [0.966, 6.63, 9.596], [9.174, 1.364, 10.039], [8.336, 6.449, 15.874], [2.274, 10.145, 11.662], [7.872, 6.982, 7.568], [10.147, 10.115, 5.466], [5.003, 0.852, 5.23], [5.423, 10.406, 14.194], [0.138, 8.008, 9.605], [0.218, 3.897, 7.486], [5.994, 1.467, 10.421], [2.031, 1.268, 11.755], [9.927, 5.966, 6.05], [1.153, 6.205, 8.049], [6.397, 9.231, 12.041], [7.592, 0.254, 5.24], [4.678, 5.248, 10.001], [3.555, 4.084, 7.994], [7.616, 1.36, 10.4], [2.476, 6.819, 10.104], [9.114, 5.012, 15.775], [1.172, 2.453, 11.104], [6.264, 4.364, 6.235], [2.286, 4.928, 12.859], [9.927, 10.45, 9.753], [0.11, 5.678, 10.588], [4.898, 4.13, 8.908], [10.048, 2.126, 11.216], [6.743, 2.852, 5.786], [3.355, 4.049, 6.368], [9.094, 4.775, 12.531], [0.94, 9.397, 7.618], [4.732, 4.597, 5.68], [8.635, 9.6, 5.768], [4.822, 7.735, 10.635], [4.246, 9.701, 21.451], [7.992, 9.561, 17.655], [5.092, 6.192, 17.628], [2.866, 1.007, 19.634], [9.362, 4.378, 17.874], [7.015, 0.955, 23.211], [1.717, 9.7, 21.245], [0.475, 2.702, 22.834], [7.015, 7.957, 23.223], [3.044, 7.868, 15.943], [7.015, 4.45, 23.217], [4.572, 4.456, 23.26], [4.11, 1.002, 18.026], [4.572, 7.95, 23.262], [4.25, 2.704, 21.446], [8.098, 7.916, 19.621], [8.09, 0.945, 19.498], [8.098, 4.546, 19.521], [2.875, 4.437, 19.635], [2.844, 9.881, 17.718], [5.72, 2.702, 22.84], [9.494, 9.701, 21.454], [4.096, 4.402, 18.027], [5.304, 2.719, 17.549], [6.727, 2.721, 19.122], [4.573, 0.954, 23.262], [6.966, 6.21, 21.262], [5.719, 9.701, 22.843], [0.385, 7.978, 19.463], [2.886, 7.822, 19.38], [9.297, 0.992, 17.701], [0.47, 6.202, 22.836], [1.416, 2.677, 19.09], [1.42, 9.761, 19.134], [0.032, 2.727, 17.444], [3.132, 7.952, 21.731], [5.714, 6.203, 22.843], [0.316, 4.395, 19.36], [2.531, 5.675, 17.471], [8.379, 7.954, 21.744], [0.019, 6.237, 17.687], [6.965, 9.703, 21.258], [6.598, 6.256, 19.14], [4.249, 6.204, 21.443], [9.827, 4.456, 23.264], [8.046, 2.779, 17.64], [1.768, 7.955, 23.209], [5.559, 0.948, 19.4], [9.495, 6.205, 21.45], [1.453, 6.145, 19.161], [6.678, 9.706, 19.158], [0.329, 0.99, 19.298], [3.135, 4.453, 21.728], [5.576, 4.456, 19.426], [7.905, 6.365, 17.512], [1.722, 2.704, 21.245], [5.567, 8.022, 19.29], [1.768, 4.449, 23.202], [4.056, 8.062, 17.702], [3.137, 0.952, 21.728], [8.383, 4.454, 21.743], [9.828, 0.953, 23.263], [9.498, 2.706, 21.45], [0.474, 9.7, 22.835], [0.042, 9.706, 17.595], [8.385, 0.953, 21.74], [1.768, 0.95, 23.199], [8.734, 0.742, 15.795], [9.445, 8.041, 18.039], [1.719, 6.208, 21.249], [9.826, 7.95, 23.267], [6.97, 2.708, 21.256], [4.549, 2.786, 14.573], [7.122, 6.94, 14.97], [6.742, 5.124, 13.357], [9.581, 9.578, 12.892], [7.34, 8.423, 9.693], [7.27, 9.546, 15.392], [2.835, 2.649, 17.624], [1.771, 3.756, 11.842], [2.572, 10.099, 14.972], [1.388, 6.385, 15.565], [2.642, 4.522, 14.363], [8.064, 4.88, 10.121], [9.389, 7.724, 15.901], [9.772, 2.772, 14.37]]}, "run_times": ["melt and quench of 2 cells with the learned potential PET-MAD, 64 runs (158 atoms): 2,806 to 4,915 s each on 4 vCPUs (AMD EPYC, Intel Xeon).", "r²SCAN relaxation, 125 runs (158 atoms): 82 to 870 s each on 16 vCPUs (AMD EPYC, Intel Xeon).", "HSE06 single point, 4 runs (158 atoms): 416 to 994 s each on 16 vCPUs (AMD EPYC, Intel Xeon)."]}